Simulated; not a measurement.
{"formula": "C12H9BrClN3O3", "space_group": "Cc", "property": "effective masses", "method": {"name": "r²SCAN+rVV10 without spin–orbit coupling or phonons, as the bare bands' conductivity masses, averaged over each edge's carriers at 300 K", "program": "The DFT code and BoltzTraP2 26.3.1"}, "notes": ["A carrier's mass is the harmonic mean over directions.", "The distance to the next band is the least at one k-point, among the states within 0.1 eV of the edge.", "A density-of-states mass gives the effective density of states at 300 K, and can lie under the conductivity mass where a band isn't parabolic.", "Values are capped at 50 mₑ. A heavier mass is only rough, and the interpolation's noise can make it far too light.", "The remaining notes are on the crystal's structure and ground state.", "In a crystal of molecules, the gap in r²SCAN+rVV10 was typically 35 to 45% narrower than by G₀W₀ in our tests."], "structure": {"cell": {"a": 8.317, "b": 23.512, "c": 7.231, "beta": 118.94}, "sites": [["C", "4a", 0, 0.0026, 0], ["C", "4a", 0.0217, 0.0622, 0.018], ["C", "4a", 0.0365, 0.3341, 0.7531], ["C", "4a", 0.1847, 0.313, 0.9343], ["C", "4a", 0.1839, 0.4878, 0.2314], ["C", "4a", 0.1971, 0.0904, 0.162], ["C", "4a", 0.2018, 0.4289, 0.2449], ["C", "4a", 0.2039, 0.1556, 0.1413], ["C", "4a", 0.3257, 0.2221, 0.5504], ["C", "4a", 0.3333, 0.4782, 0.8583], ["C", "4a", 0.368, 0.4046, 0.386], ["C", "4a", 0.4499, 0.2028, 0.4712], ["H", "4a", 0.0538, 0.4932, 0.6208], ["H", "4a", 0.0857, 0.4026, 0.1423], ["H", "4a", 0.111, 0.1762, 0.1872], ["H", "4a", 0.1611, 0.1678, 0.9783], ["H", "4a", 0.2339, 0.2551, 0.4465], ["H", "4a", 0.2404, 0.1878, 0.5571], ["H", "4a", 0.3234, 0.4323, 0.8475], ["H", "4a", 0.3779, 0.3586, 0.3935], ["H", "4a", 0.4077, 0.2397, 0.7078], ["O", "4a", 0.3339, 0.0659, 0.2911], ["O", "4a", 0.4113, 0.3359, 0.8577], ["O", "4a", 0.4853, 0.2933, 0.156], ["N", "4a", 0.1289, 0.2903, 0.0669], ["N", "4a", 0.3708, 0.314, 0.9858], ["N", "4a", 0.3875, 0.1761, 0.2783], ["Br", "4a", 0.0181, 0.3665, 0.5121], ["Cl", "4a", 0.1767, 0.0443, 0.6478]], "relaxed_in": "r²SCAN+rVV10", "starting_structure": "a measured one from the Crystallography Open Database"}, "values": {"electron_mass_mₑ": 15, "electron_masses_by_direction_mₑ": {"at 7° from the normal to the bc plane": 8.0, "at 7° from c": 16, "along b": "over 50"}, "electron_density_of_states_mass_mₑ": 11, "effective_density_of_conduction_states_at_300_K_per_cm3": 9.4e+20, "conduction_bottom_at": "Γ", "distance_to_the_next_conduction_band_eV": 0.0, "hole_mass_mₑ": 11, "hole_masses_by_direction_mₑ": {"at 6° from the normal to the bc plane": 7.6, "along b": 12, "at 6° from c": 17}, "hole_density_of_states_mass_mₑ": 8.5, "effective_density_of_valence_states_at_300_K_per_cm3": 6.3e+20, "valence_top_at": "Γ", "distance_to_the_next_valence_band_eV": 0.0}, "ground_state": {"method": "r²SCAN+rVV10", "program": "dft", "energy_above_hull_meV_per_atom": 416, "magnetic_order": "none"}, "notes_on_the_results": {"notes": ["Electrons, whose edge lies at Γ: 7.99 mₑ at 7° from the normal to the bc plane, 15.7 at 7° from c and 100 along b, with a harmonic mean of 15.1. Their density-of-states mass, with all bands and valleys, is 11.2 mₑ. At the edge's own wavevector, the next band lies 0.20 eV higher. Among the states within 0.1 eV of the edge, that vertical distance falls to zero.", "The remaining notes are on the crystal's structure and ground state.", "Its volume ends 6% smaller than in the measured structure from which it began. The calculation leaves out thermal and zero-point expansion."], "on_the_method": {"known_error": "We have no test on crystals of molecules or on bands as narrow as its electrons' and holes', whose masses depend strongly on the functional, and whose real carriers often hop as small polarons."}}, "run_times": {"this_property": ["r²SCAN+rVV10 single point with band energies, 6 runs (58 atoms, 15 k-points): from 8 s (bands at 1 k-point) to 5.0 min (bands at 320 k-points) on 16 vCPUs, summing to 15 min.", "BoltzTraP2, band interpolation and Boltzmann transport (58 atoms, 8 bands, 307 irreducible k-points): 5 s on 4 vCPUs (AMD EPYC).", "Together these used 4.0 vCPU-hours."]}}